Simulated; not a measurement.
{"formula": "CuPtAsSe2", "space_group": "Cmc2_1", "property": "plasma frequency and Fermi velocity", "method": {"name": "r²SCAN", "program": "The DFT code and BoltzTraP2 26.3.1", "known_error": "In our tests on 28 metals, its plasma frequencies missed the measured ones by 13% in the median and were mostly too high, most of all in the magnets Fe and FeSn, at 1.7 and 2.6 times the measured."}, "notes": ["BoltzTraP2 interpolated the bands from 491 irreducible k-points. The sums over the Fermi surface are at 300 K, without spin–orbit coupling. The plasma frequency is Drude's, unscreened. All electrons are taken to have one mean free path λ, which isn't calculated. Correlations that make electrons heavier are left out.", "The remaining notes are on the crystal's structure and ground state.", "r²SCAN puts Cu's and Ag's filled d levels too high, so such a compound's gap is typically 0.6 to 1.1 eV too narrow, and can close."], "caution": "Some of these results are doubtful; see the notes after them.", "values": {"plasma_frequency_eV": 1.29, "rms_fermi_velocity_1e5_m_per_s": 3.72, "resistivity_times_mean_free_path_1e-16_ohm_m2": 117, "lowest_plasma_frequency_eV": 1.02, "highest_plasma_frequency_eV": 1.53, "resistivity_times_mean_free_path_along_best_axis_1e-16_ohm_m2": 89.1, "resistivity_times_mean_free_path_along_worst_axis_1e-16_ohm_m2": 165}, "structure": {"cell": {"a": 3.889, "b": 16.488, "c": 6.072}, "sites": [["Cu", "4a", 0, 0.0508, 0], ["Pt", "4a", 0, 0.3192, 0.0122], ["As", "4a", 0, 0.2648, 0.3952], ["Se", "4a", 0, 0.0849, 0.623], ["Se", "4a", 0, 0.3831, 0.6349]], "relaxed_in": "r²SCAN", "starting_structure": "a calculated one, made by putting other elements into a structure from the Materials Project or the Crystallography Open Database and relaxing it with the learned potential PET-OMat"}, "ground_state": {"method": "r²SCAN", "program": "dft", "energy_above_hull_meV_per_atom": 0, "magnetic_order": "none"}, "notes_on_the_results": {"notes": ["The plasma frequency is 1.53 eV along a, 1.26 along c and 1.02 along b, with a root mean square of 1.29. On their own k-mesh, these sums have 0.090 states per eV and atom at the Fermi level.", "The resistivity times λ is 89.1 × 10⁻¹⁶ Ω m² along a, 118 along c and 165 along b, with a harmonic mean of 117.", "In this method it has few carriers, whose number rests on a slight overlap of the bands, so these figures are only rough."]}, "run_times": {"this_property": ["r²SCAN single point with band energies, 5 runs (10 atoms, 240 k-points): from 16 s (bands at 80 k-points) to 36 s (bands at 320 k-points) on 16 vCPUs (AMD EPYC), summing to 2.3 min.", "BoltzTraP2, band interpolation and Boltzmann transport, 3 runs (10 atoms): from 2 s (5 bands, 80 irreducible k-points) to 3 s (6 bands, 491 irreducible k-points) on 4 vCPUs (AMD EPYC), summing to 7 s.", "Together these used 37 vCPU-minutes."]}}